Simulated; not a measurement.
{"formula": "Tl2BiAuBr6", "space_group": "P1", "property": "effective masses", "method": {"name": "r²SCAN+rVV10 without spin–orbit coupling or phonons, as the bare bands' conductivity masses, averaged over each edge's carriers at 300 K", "program": "The DFT code and BoltzTraP2 26.3.1", "known_error": "Without spin–orbit coupling, masses in compounds of Tl, Pb, Bi, Po or At can be far off, and in our tests on two lead chalcogenides were about four times the measured ones or more."}, "notes": ["A carrier's mass is the harmonic mean over directions.", "The distance to the next band is the least at one k-point, among the states within 0.1 eV of the edge.", "Spin–orbit coupling on its heavy atoms can change the masses markedly.", "Coordinates of k are in the reciprocal axes of the conventional cell.", "The remaining notes are on the crystal's structure and ground state.", "Without spin–orbit coupling, the gap in r²SCAN+rVV10 of a compound of Pb, Bi or Po can be far wider than the real one, as it is in PbTe and Bi₂Te₃.", "With spin–orbit coupling a gap in r²SCAN+rVV10 is usually too narrow, so it needn't be nearer the real one than the gap without."], "caution": "The crystal's structure or ground state is in some doubt; see the notes after the results.", "structure": {"cell": {"a": 7.751, "b": 7.487, "c": 7.828, "alpha": 119.29, "beta": 117.23, "gamma": 91.44}, "sites": [["Tl", "1a", 0, 0, 0], ["Tl", "1a", 0.4019, 0.3416, 0.8602], ["Bi", "1a", 0.7355, 0.1741, 0.4301], ["Au", "1a", 0.2146, 0.4779, 0.1842], ["Br", "1a", 0.068, 0.4297, 0.5008], ["Br", "1a", 0.386, 0.9798, 0.3931], ["Br", "1a", 0.5419, 0.9396, 0.9551], ["Br", "1a", 0.5661, 0.5341, 0.4535], ["Br", "1a", 0.8773, 0.4753, 0.9404], ["Br", "1a", 0.973, 0.9272, 0.5246]], "relaxed_in": "r²SCAN+rVV10", "starting_structure": "a calculated one from the Alexandria database"}, "values": {"electron_mass_mₑ": 0.86, "electron_masses_by_direction_mₑ": {"at 18° from the normal to the bc plane": 0.55, "at 8° from b": 0.94, "at 20° from [1−1−1]": 1.7}, "electron_density_of_states_mass_mₑ": 1.1, "effective_density_of_conduction_states_at_300_K_per_cm3": 2.7e+19, "conduction_bottom_at": "zone-boundary point k = (0, 0.5, 0)", "distance_to_the_next_conduction_band_eV": 0.62, "hole_mass_mₑ": 1.5, "hole_masses_by_direction_mₑ": {"at 10° from [110]": 0.7, "at 13° from [101]": 2.8, "at 6° from [011]": 4.1}, "hole_density_of_states_mass_mₑ": 3.1, "effective_density_of_valence_states_at_300_K_per_cm3": 1.3e+20, "valence_top_at": "near k = (0.4, −0.36, 0.29)", "distance_to_the_next_valence_band_eV": 0.33}, "ground_state": {"method": "r²SCAN+rVV10", "program": "dft", "energy_above_hull_meV_per_atom": 57, "magnetic_order": "none"}, "notes_on_the_results": {"notes": ["The remaining notes are on the crystal's structure and ground state.", "The crystal's relaxation moved far from the starting structure.", "The crystal's strongest bonds, judged by their lengths, formed layers before its relaxation, and now form a three-dimensional network."]}, "run_times": {"this_property": ["r²SCAN+rVV10 single point with band energies, 5 runs (10 atoms, 3×3×3 k-mesh): from 15 s (bands at 263 k-points) to 35 s (bands at 320 k-points) on 16 vCPUs, summing to 2.1 min.", "r²SCAN+rVV10 single point with band energies (10 atoms, 3×3×3 k-mesh, bands at 1 k-point): 16 s on 4 vCPUs (Intel Xeon).", "BoltzTraP2, band interpolation and Boltzmann transport (10 atoms, 3 bands, 612 irreducible k-points): 6 s on 4 vCPUs (AMD EPYC).", "Together these used 35 vCPU-minutes."]}}